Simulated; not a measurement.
{"material": "amorphous Al₅₀Si₅₀ oxynitride with 6% N", "nominal_atomic_percent": {"Al": 18.53, "N": 3.78, "O": 59.17, "Si": 18.53}, "how_its_cells_were_made": "The learned potential PET-MAD-S 1.6 cooled 6 melts of about 99 atoms (starting temperature 3800 to 4100 K) at 84 to 90 K/ps, with its pressure corrected to DFT's, to 45% of their starting temperature, and then to 300 K in a few ps. VASP, in r²SCAN+rVV10 without spin, then relaxed each glass's atoms and volume at 0 K. Springs kept the hot anions from pairing. So fast a quench leaves more disorder than a real glass has, and the composition may really crystallise or unmix.", "cell": "Number 2 of 6. One cell's values scatter about the glass's.", "atoms_in_the_cell": {"Al": 18, "N": 4, "O": 59, "Si": 19}, "structure": {"method": "A learned potential's quench, last relaxed in r²SCAN+rVV10 by our DFT code.", "cubic_cell_side_angstrom": 10.837, "positions_angstrom": {"Al": [[1.26, 7.81, 8.87], [7.73, 2.29, 1.27], [7.34, 0.71, 5.94], [9.79, 3.94, 10.54], [2.63, 7.92, 6.66], [7.2, 8.37, 5.07], [9.85, 2.29, 3.66], [4.8, 9.74, 5.3], [10.62, 9.12, 5.99], [0.27, 6.34, 5.92], [2.12, 0.76, 1.01], [3.68, 6.2, 8.71], [2.85, 4.63, 6.33], [4.89, 0.7, 7.73], [4.58, 9.03, 8.9], [4.58, 1.03, 2.81], [1.46, 4.77, 10.25], [2.48, 9.81, 3.78]], "N": [[3.16, 8.6, 5.06], [0.79, 7.8, 6.98], [9.97, 0.81, 2.47], [3.48, 8.74, 2.44]], "O": [[2.45, 3.67, 0.25], [9.29, 2.36, 0.37], [2.67, 3.95, 3.01], [2.88, 8.48, 8.41], [6.82, 7.11, 6.29], [10.41, 3.89, 3.07], [8.52, 7.94, 10.81], [6.03, 3.47, 7.97], [4.63, 8.54, 10.63], [0.28, 1.98, 4.87], [4.12, 4.6, 9.21], [5.64, 2.29, 3.26], [10.23, 2.43, 7.33], [3.21, 6.23, 6.99], [9.41, 9.28, 8.71], [8.09, 2.68, 3.02], [5.29, 10.78, 9.36], [3.9, 2.04, 8.17], [8.76, 5.24, 10.55], [8.81, 1.38, 5.25], [6.52, 4.85, 3.03], [6.55, 6.27, 0.66], [9.54, 6.31, 2.37], [7.81, 0.35, 7.57], [4.57, 4.53, 1.36], [6.9, 8.88, 8.19], [0.76, 1.41, 0.26], [10.37, 5.06, 6.8], [2.03, 6.24, 9.49], [3.74, 6.23, 3.63], [5.07, 2.29, 10.38], [3.35, 1.88, 1.79], [1.23, 6.07, 2.64], [4.55, 9.95, 7.1], [2.79, 10.27, 0.17], [0.14, 4.02, 9.23], [5.76, 1.53, 6.34], [1.78, 3.75, 7.32], [7.1, 0.9, 0.48], [9.67, 10.41, 0.13], [8.76, 9.01, 6.23], [10.38, 7.37, 4.69], [1.72, 5.37, 5.09], [1.58, 10.72, 2.48], [5.5, 8.24, 4.3], [7.43, 6.42, 8.89], [6.58, 10.12, 5.26], [8.11, 8.12, 3.65], [3.95, 0.09, 4.14], [6.93, 3.68, 0.75], [10.32, 8.87, 2.44], [4.31, 3.84, 5.88], [5.07, 7.29, 8.41], [4.95, 10.82, 1.29], [0.3, 8.25, 10.22], [6.86, 3.55, 5.31], [0.64, 9.84, 4.46], [0.19, 4.79, 0.7], [10.66, 10.76, 6.68]], "Si": [[5.62, 0.78, 10.75], [3.31, 3.55, 1.56], [6.61, 7.3, 7.85], [2.36, 5.42, 3.57], [4.04, 7.82, 3.75], [0.04, 10.3, 2.98], [8.26, 9.66, 7.69], [9.69, 8.95, 10.26], [10.71, 5.21, 2.25], [10.29, 1.36, 6.1], [10.15, 0.97, 0.77], [0.2, 3.81, 7.56], [4.74, 3.15, 9.0], [7.82, 6.5, 10.47], [3.9, 9.37, 0.94], [6.15, 4.89, 1.42], [5.68, 3.2, 6.39], [9.56, 7.66, 3.27], [6.75, 3.39, 3.69]]}}, "density": {"method": "The volume that VASP's r²SCAN+rVV10 gave after the learned potential's quench.", "known_error": "It was 4% from the measured density (root mean square) in 45 oxide glasses and dense films.", "g_per_cm3": 2.63}, "thermal_conductivity": {"method": "Calculated by the harmonic theory of Allen and Feldman, in r²SCAN+rVV10 without spin, by our plane-wave PAW DFT code. That relaxed the cell's atoms again at its volume, to 0.003 eV/Å, and found its force constants by perturbation theory, at 500 eV and Γ. They were interpolated to 4×4×4 wavevectors, with the long-ranged forces of the Born charges. A mode's diffusivity sums its couplings to the others by the heat flux, and we gave that sum's delta function a Gaussian's standard deviation of 1.6 meV, which is four spacings of the lower half of the modes. The modes have Bose–Einstein statistics, and the structure is frozen at every temperature. Anharmonicity, the long free paths of sound waves, any electrons' heat and a film's interfaces are left out.", "known_error": "It usually reads low, and it failed its check on films. For about 55 bulk oxide glasses at room temperature, it gave a median 0.8 of the measured value, and 0.65 to 1.1 for eight in ten. About a quarter of those were measured as diffusivities, which we multiplied by our own heat capacities. For 19 oxide and nitride films the median was 0.8 too, but that range was 0.5 to 1.6, and it predicted the changes between one laboratory's films no better than assuming none. In–Zn and In–Ga–Zn oxides read 0.45 to 0.75, and no oxide of Hf or Zr could be checked. Other temperatures are nearly unchecked, and the cold values can be much lower still, as Si₃N₄'s was at 100 K.", "at_300_k_w_per_m_k": 1.03, "along_x_y_and_z_at_300_k_w_per_m_k": [0.947, 1.06, 1.08], "by_temperature_w_per_m_k": {"100 K": 0.451, "150 K": 0.667, "200 K": 0.825, "250 K": 0.941, "300 K": 1.03, "400 K": 1.14, "500 K": 1.22, "600 K": 1.26}}, "dielectric_response": {"method": "Perturbation theory in r²SCAN+rVV10 by our DFT code, on a shifted 2×2×2 mesh, with the ions' part from the harmonic modes at Γ. One soft mode can dominate that part in a cell.", "known_error": "These weren't themselves checked against measurements. In 356 oxide cells both constants were a median 2% above those of a method in VASP, whose static constant erred by about 25% against measured oxides. That one was 1.6 to 1.8 times too high for five of nine films with much La or Zr, and only 0.4 to 0.6 of the four highest measured constants, those of Nb₂O₅, SrTa₂O₆, LaLuO₃ and a bismuth borate.", "electronic_dielectric_constant": 2.51, "static_dielectric_constant": 5.88, "mean_born_charges_e": {"Al": 2.69, "N": -2.03, "O": -1.7, "Si": 3.15}}, "run_times": ["r²SCAN+rVV10 relaxation, perturbation theory with a field and Allen–Feldman sums in our DFT code (100 atoms): 349 s on 16 vCPUs (AMD EPYC)."]}